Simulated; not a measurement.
{"formula": "Ru2TiSi", "space_group": "Fm-3m", "property": "Bader charges", "method": {"name": "r²SCAN, with Bader's analysis of the density", "program": "our DFT code", "known_error": "In our tests on over 100 crystals, our DFT code's and VASP's mean charges of an element differed by 0.01 e in the median, and by about 0.3 e at most, in perchlorates, where our DFT code's match a calculation with all the electrons."}, "notes": ["A Bader charge is not an oxidation state: in a salt it's usually smaller, and in an alloy it also counts how the atoms share the space.", "Our own script averages the atoms' charges, and gives any maximum of the density on a bond between two like atoms of a non-metal or metalloid to those atoms.", "The remaining notes are on the crystal's structure and ground state.", "In an intermetallic compound, boride, carbide or silicide of a transition metal, the gap in r²SCAN can be too wide as well as too narrow."], "values": {"mean_charges_e": {"Ru": -0.88, "Ti": 1.47, "Si": 0.29}, "mean_basin_volumes_Å3": {"Ru": 16.4, "Ti": 8.4, "Si": 11.7}}, "structure": {"cell": {"a": 5.96}, "sites": [["Ru", "8c", 0.25, 0.25, 0.25], ["Ti", "4a", 0, 0, 0], ["Si", "4b", 0.5, 0.5, 0.5]], "relaxed_in": "r²SCAN", "starting_structure": "a calculated one from the Materials Cloud three-dimensional crystals database, as copied in the data set Massive Atomic Diversity"}, "ground_state": {"method": "r²SCAN", "program": "our DFT code", "energy_above_hull_meV_per_atom": 0, "magnetic_order": "none"}, "run_times": {"this_property": ["Our DFT code, r²SCAN single point with Bader charges (4 atoms, 9×9×9 k-mesh): 5 s on 4 vCPUs (Intel Xeon)."]}}